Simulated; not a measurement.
{"formula": "TbScGe", "space_group": "I4/mmm", "property": "phonon spectrum", "method": {"name": "harmonic phonons by finite displacements in r²SCAN", "program": "Our DFT code for the forces and phonopy 4.13 for the interpolation, with our own scripts for the force constants and sums", "known_error": "In our tests on crystals that r²SCAN makes magnetic metals, the highest optical frequency at Γ, without any longitudinal shift, was typically 4% from the measured one and at worst 19% (12 crystals), but it gave a stable ferromagnet (hcp Co) a large imaginary mode in two programs."}, "notes": ["The force constants are from frozen waves at 10 distinct wavevectors, on a superlattice that is at least 11 Å across.", "The electrons are smeared by 0.15 eV, which weakens any anomaly that comes from the Fermi surface.", "The sums over the modes are given whether or not the crystal survives to each temperature, and leave out anharmonicity, thermal expansion, the electrons' part and the spins' part.", "The sums also lack the part of the 4f electrons that are held in the core.", "The k-points can move a metal's low modes far: in our tests a denser mesh raised one by half in one metal, and made a large imaginary one real in another.", "The spectrum is that of this magnetic state, and weak moments that the real metal lacks could hide an instability.", "An instability that the Fermi surface causes between the calculated wavevectors could be missed, as could a weak one to a uniform strain.", "The Debye temperature is that of a Debye spectrum with the same mean frequency, and can lie far from the usual one, which rests on the sound waves.", "The dispersion's lines are in the reciprocal axes of the conventional cell, and run from Γ up to the wave that doubles the primitive cell. A point with * is interpolated, which is least sure for the lowest branches, and can make a real mode imaginary.", "Wavevectors q are in the reciprocal axes of the conventional cell.", "Our tests of these vibrations against measurement had no crystal with a partly filled 4f shell in the core.", "The remaining notes are on the crystal's structure and ground state.", "Tb is calculated as trivalent, with its 4f electrons held in the core, so their moment and levels are left out. Its PAW file is pslibrary's, regenerated with an added f projector that was set by agreement with VASP.", "r²SCAN can give a metal moments that are too large, or that the real one lacks, and can choose the wrong order."], "values": {"has_imaginary_modes": false, "highest_frequency_cm-1": 272, "optical_frequencies_at_gamma_cm-1": [83, 83, 113, 118, 118, 133, 148, 148, 148, 167, 174, 174, 207, 256, 256], "frequencies_at_zone_boundary_cm-1": {"q = (0, 0, 1)": [50, 50, 58, 58, 93, 98, 123, 127, 127, 127, 144, 144, 172, 172, 173, 214, 253, 253], "q = (1/2, 1/2, 0)": [74, 76, 83, 85, 89, 102, 102, 105, 125, 126, 148, 149, 155, 161, 180, 182, 248, 272], "q = (1/2, 0, 1/2)": [74, 88, 90, 92, 92, 102, 120, 126, 136, 141, 151, 156, 178, 183, 184, 205, 205, 210]}, "dispersion_cm-1": {"(ζ, 0, 0)": {"ζ = 0": [0, 0, 0, 83, 83, 113, 118, 118, 133, 148, 148, 148, 167, 174, 174, 207, 256, 256], "ζ = 1/4*": [51, 59, 73, 83, 91, 104, 125, 127, 127, 145, 146, 160, 163, 178, 178, 198, 236, 242], "ζ = 1/2": [73, 87, 90, 92, 93, 102, 119, 127, 137, 141, 151, 156, 178, 184, 184, 205, 205, 210], "ζ = 3/4*": [62, 70, 73, 78, 102, 105, 122, 126, 129, 133, 144, 160, 164, 177, 178, 201, 235, 240], "ζ = 1": [50, 50, 58, 58, 93, 98, 123, 127, 127, 127, 144, 144, 172, 172, 173, 214, 253, 253]}, "(ζ, ζ, 0)": {"ζ = 0": [0, 0, 0, 83, 83, 113, 118, 118, 133, 148, 148, 148, 167, 174, 174, 207, 256, 256], "ζ = 1/8*": [32, 38, 62, 85, 85, 109, 118, 126, 130, 144, 152, 155, 163, 168, 183, 203, 237, 257], "ζ = 1/4": [56, 71, 85, 88, 88, 107, 114, 125, 136, 142, 153, 157, 161, 166, 189, 194, 208, 259], "ζ = 3/8*": [70, 77, 87, 91, 97, 102, 105, 119, 124, 128, 148, 156, 157, 161, 176, 186, 240, 264], "ζ = 1/2": [74, 76, 83, 85, 89, 102, 102, 105, 125, 126, 148, 149, 155, 161, 180, 182, 248, 272]}, "(0, 0, ζ)": {"ζ = 0": [0, 0, 0, 83, 83, 113, 118, 118, 133, 148, 148, 148, 167, 174, 174, 207, 256, 256], "ζ = 1/4*": [14, 14, 28, 81, 81, 112, 120, 120, 133, 146, 147, 147, 168, 174, 174, 207, 256, 256], "ζ = 1/2": [28, 28, 54, 74, 74, 110, 123, 123, 131, 139, 146, 146, 171, 173, 173, 210, 255, 255], "ζ = 3/4*": [41, 41, 66, 66, 78, 105, 126, 126, 128, 129, 145, 145, 172, 173, 173, 212, 254, 254], "ζ = 1": [50, 50, 58, 58, 93, 98, 123, 127, 127, 127, 144, 144, 172, 172, 173, 214, 253, 253]}}, "density_of_states": {"bin_width_cm-1": 20, "percent_of_modes": [0, 1, 2, 10, 15, 9, 16, 15, 12, 8, 4, 3, 5, 1]}, "mean_frequency_cm-1": 139, "mean_frequency_by_element_cm-1": {"Tb": 95, "Sc": 177, "Ge": 145}, "debye_temperature_of_the_mean_frequency_K": 266, "widest_gap_cm-1": 0, "zero_point_energy_meV_per_atom": 25.8, "vibrational_free_energy_meV_per_atom": {"50 K": 25, "100 K": 21, "200 K": -2, "298 K": -35, "600 K": -181, "1000 K": -435}, "vibrational_entropy_J_per_K_mol_atoms": {"50 K": 4.2, "100 K": 13.6, "200 K": 28.0, "298 K": 37.3, "600 K": 54.4, "1000 K": 67.0}, "isochoric_heat_capacity_J_per_K_mol_atoms": {"50 K": 9.0, "100 K": 17.9, "200 K": 22.8, "298 K": 23.9, "600 K": 24.7, "1000 K": 24.8}, "isochoric_specific_heat_at_298_K_J_per_g_K": 0.26, "mean_on_site_force_constant_N_per_m": {"Tb": 90, "Sc": 90, "Ge": 94}, "rms_displacement_along_one_axis_at_298_K_Å": {"Tb": 0.082, "Sc": 0.091, "Ge": 0.081}, "rms_displacement_along_one_axis_at_0_K_Å": {"Tb": 0.035, "Sc": 0.049, "Ge": 0.042}, "rms_displacement_by_axis_at_298_K_Å": {"Tb": {"c": 0.073, "perpendicular to c": 0.086}, "Sc": {"c": 0.099, "perpendicular to c": 0.087}, "Ge": {"c": 0.078, "perpendicular to c": 0.083}}}, "structure": {"cell": {"a": 4.238, "c": 15.565}, "sites": [["Tb", "4e", 0, 0, 0.1776], ["Sc", "4c", 0, 0.5, 0], ["Ge", "4e", 0, 0, 0.373]], "relaxed_in": "r²SCAN", "starting_structure": "a calculated one from the Materials Project"}, "ground_state": {"method": "r²SCAN", "program": "our DFT code", "energy_above_hull_meV_per_atom": 0, "magnetic_order_without_4f_moments": "ferromagnetic"}, "notes_on_the_results": {"notes": ["The zone's boundary is listed only where a wave doubles the cell. The softest mode there has 43% of its kinetic energy on Tb, 36% on Ge and 21% on Sc, and moves the atoms mostly perpendicular to c.", "The spectrum has no gap wider than 6 cm⁻¹.", "The forces are those of its calculated ferromagnetic order at 0 K."]}, "run_times": {"this_property": ["Our DFT code, r²SCAN single point (6 atoms, 1,024 k-points, spin-polarised): 65 s on 4 vCPUs (Intel Xeon).", "Our DFT code, r²SCAN single point, 39 runs (spin-polarised): from 57 s (6 atoms, 1,024 k-points) to 27 min (24 atoms, 256 k-points) on 16 vCPUs, summing to 5.5 h.", "phonopy, phonon spectrum and thermal properties from given force constants (6 atoms): 3 s on 4 vCPUs (AMD EPYC).", "phonopy, phonon density of states from given force constants (6 atoms): 3 s on 4 vCPUs (AMD EPYC).", "phonopy, phonon dispersion from given force constants (6 atoms): 3 s on 4 vCPUs (AMD EPYC).", "Together these used 88 vCPU-hours."]}}